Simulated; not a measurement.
{"material": "amorphous SiO₂/largely crystalline HfO₂ with an oxide layer of 50% Mo and 50% Yb", "family": "dipole layers between amorphous silica and largely crystalline hafnia", "design": {"dopant": "Yb", "codopant": "Mo", "share": 50}, "added_cations_1e14_per_cm2": {"Mo": 3.63, "Yb": 3.63}, "method": "Learned potentials made this structure. NEP89 quenched the two films, and PET-MAD relaxed them, and then, with every mass set to 25 u, melted the middle of the stack at 5000 K, held it at 3200 K for 4.5 ps, cooled it to 1400 K in 9 ps and then to 100 K, and relaxed it. r²SCAN in VASP at 420 eV (PAW, Γ point, dipole correction) then relaxed it for up to 12 steps, towards 0.12 eV/Å. Atoms tagged 0 stayed where the potentials put them, and those tagged 2 moved as one body. A threshold shift is the vacuum step of a blank, which is the same stack with a layer of HfO₂, less this stack's. The learned potential is poor for open 4f shells, so it melted Lu in place of Yb, and only the DFT relaxation tells the two apart. There Yb is trivalent, with its 4f electrons held in the core, so their levels are left out of the gap. Our DFT code has no PAW file of Eu, Gd or Yb with 4f in the core, so VASP calculated these cells. The undoped ones are our DFT code's.", "check_against_measurements": "This method missed its check: for six elements, differences between mean shifts were 0.32 V off, where 0.25 was allowed and predicting no change gives 0.44. That supports a large change's direction, and not its size. The other quantities are unchecked. No measured shift was compared for Mo. No measured shift was compared for Yb.", "limits": "There is no silicon channel, gate metal or fixed charge, and the layer was put at the interface by hand. The potentials have no explicit long-range electrostatics. PET-MAD's energies favour large dipoles more than r²SCAN's do, so it probably exaggerates differences between layers. The slab's free faces can set its gap. The melt's height is fixed by an assumed volume for each oxide, which the added thickness mostly repeats.", "note": "This is one small glass. Its step scatters from glass to glass by 0.6 to 1.2 V, depending on the layer, so only the mean of many is a prediction. A state's shares are of its weight inside VASP's PAW spheres, and another division would give other shares.", "zero_of_the_shifts": "The blank only adds HfO₂ to HfO₂, which should shift nothing, yet its vacuum step lies 0.26 ± 0.05 V from that of the stack with no layer, for an unknown cause. So the zero of these shifts is unsure by about that much, and those from the blank were mostly more negative than the measured ones. This layer's mean shift is negative from the blank and positive from the stack with no layer, so the calculation doesn't show which way it moves a threshold.", "threshold_shift_of_all_cells_V": {"mean": -0.118, "standard_error": 0.078, "cells": 128, "mean_from_the_stack_with_no_layer": 0.147}, "r2SCAN": {"vacuum_step_hafnia_less_silica_eV": -1.956, "slab_gap_eV": 2.507, "highest_filled_state_shares": {"O": 0.93, "Si": 0.0, "Hf": 0.01, "Mo": 0.0, "Yb": 0.06}, "lowest_empty_state_shares": {"O": 0.24, "Si": 0.0, "Hf": 0.07, "Mo": 0.68, "Yb": 0.0}, "threshold_shift_V": 0.99, "largest_force_left_eV_per_angstrom": 0.266, "dopants": {"Mo": {"effective_coordination_number": 4.01, "oxygen_bond_angstrom": 1.786, "share_of_its_oxygens_on_Si": 0.12, "share_of_its_oxygens_on_Hf": 0.41}, "Yb": {"effective_coordination_number": 4.96, "oxygen_bond_angstrom": 2.184, "share_of_its_oxygens_on_Si": 0.47, "share_of_its_oxygens_on_Hf": 0.32}}, "Si_O_Si_bridges": 42, "oxygens_on_one_Si": 12, "O_O_bonds": 0}, "HSE06_on_that_structure": {"slab_gap_eV": 3.612}, "structure_from_the_learned_potentials": {"cell_angstrom": [10.5, 10.5, 30.0], "elements": "O Si Si Si O O O Si O O O O O O O Si O O Si Si O O Si O O Si O O Si O Si O Si O Si O O O Si O O O O O Si Si O O O Si O O O O Si O O Si O O O O O Si O Si O Si Si Si O O O O Hf O O O Hf Hf O Hf O Hf Hf O O Hf O O O O Hf O O O O Hf Hf O O O Hf O O Hf O O O O Hf O Hf Hf O O Hf Hf Hf O O O O O O O O O Hf O O Hf Hf Hf Hf O O O O Hf O O O O O O O Mo O Mo Yb O O O O O O O O Yb O Yb O O O Yb Mo Mo O O", "tags": "00010101100101010011101101110001011110000001000010010101011110101100010112121211111222221212111212222222112122211212121121221211112122121122211111111111111111111111111111", "positions_angstrom": [[7.743, 0.365, 5.594], [9.655, 6.299, 8.213], [7.18, 1.645, 6.47], [8.177, 6.513, 10.919], [1.966, 5.513, 5.796], [2.777, 3.846, 9.779], [10.245, 7.582, 7.428], [2.868, 9.764, 10.288], [1.577, 0.051, 10.944], [6.762, 8.245, 5.4], [7.498, 1.3, 8.047], [9.595, 10.319, 10.351], [8.402, 5.485, 7.563], [7.635, 10.246, 12.487], [0.429, 5.288, 8.135], [0.443, 2.845, 12.327], [3.124, 0.401, 6.821], [3.268, 7.054, 7.559], [7.647, 6.504, 15.555], [3.074, 4.255, 11.322], [6.377, 5.746, 16.116], [9.973, 4.476, 5.843], [3.916, 6.984, 11.122], [4.145, 0.185, 10.613], [5.882, 6.712, 7.387], [8.649, 4.899, 13.287], [7.839, 8.133, 11.145], [7.015, 10.269, 10.171], [1.796, 0.036, 7.691], [5.55, 1.588, 6.27], [4.544, 6.226, 8.145], [7.279, 7.711, 14.603], [3.195, 3.532, 8.237], [9.244, 6.603, 9.723], [6.339, 4.122, 11.554], [8.851, 6.208, 12.343], [7.104, 0.138, 16.448], [1.057, 1.199, 8.585], [6.973, 10.341, 8.596], [4.412, 6.795, 5.261], [4.245, 4.676, 7.763], [9.366, 8.758, 5.409], [4.045, 2.17, 8.346], [2.827, 5.836, 11.518], [7.913, 9.271, 5.989], [8.308, 4.665, 6.165], [7.144, 5.593, 5.362], [2.264, 9.379, 8.736], [6.615, 2.656, 10.996], [2.872, 6.86, 5.981], [5.365, 10.351, 8.238], [4.605, 6.543, 9.703], [7.734, 9.245, 7.638], [3.025, 8.318, 10.978], [6.051, 6.814, 5.776], [0.241, 1.66, 13.413], [7.751, 3.126, 6.139], [8.273, 9.749, 11.099], [8.582, 7.171, 16.758], [4.248, 9.86, 15.83], [8.7, 5.416, 14.833], [1.903, 3.441, 7.225], [6.995, 5.408, 10.673], [0.908, 4.65, 6.702], [1.988, 3.418, 12.233], [3.557, 9.588, 14.343], [0.64, 10.018, 6.72], [0.274, 8.526, 6.228], [4.538, 0.976, 7.388], [0.438, 0.845, 10.129], [1.712, 7.989, 5.591], [0.064, 2.245, 10.85], [1.493, 5.737, 14.051], [2.194, 5.785, 22.918], [0.63, 0.923, 15.151], [10.167, 2.29, 22.711], [5.118, 7.142, 12.15], [2.195, 9.286, 22.921], [4.034, 2.194, 20.734], [3.728, 5.908, 20.726], [7.492, 9.316, 19.509], [7.075, 5.75, 20.186], [3.157, 3.786, 17.804], [3.66, 9.284, 24.318], [6.325, 0.541, 23.216], [7.44, 2.292, 22.919], [4.912, 5.79, 22.734], [6.325, 7.539, 23.217], [4.67, 4.07, 11.738], [4.955, 0.538, 24.691], [1.216, 7.263, 16.345], [7.771, 4.041, 24.735], [5.509, 9.31, 20.558], [3.748, 8.032, 20.71], [5.621, 2.741, 16.502], [7.437, 9.291, 22.922], [5.111, 9.593, 18.55], [3.66, 2.284, 24.318], [8.917, 2.29, 24.299], [10.209, 7.54, 24.666], [7.769, 0.542, 24.734], [10.166, 5.789, 22.711], [3.659, 5.784, 24.316], [4.912, 9.29, 22.735], [8.375, 2.695, 15.778], [9.194, 9.012, 20.628], [2.512, 7.534, 24.735], [7.844, 1.871, 18.269], [2.512, 4.035, 24.734], [4.956, 7.536, 24.692], [1.08, 0.535, 23.199], [2.205, 2.144, 19.716], [0.21, 5.778, 20.464], [1.08, 4.034, 23.196], [10.234, 5.542, 18.459], [2.512, 0.534, 24.739], [8.501, 0.014, 17.957], [8.917, 5.788, 24.299], [7.294, 2.248, 20.21], [0.805, 3.997, 21.143], [10.211, 4.036, 24.667], [9.007, 3.43, 20.077], [10.208, 0.539, 24.667], [4.956, 4.038, 24.693], [8.853, 6.914, 20.379], [4.913, 2.291, 22.736], [6.315, 0.624, 21.148], [5.423, 2.494, 19.435], [2.218, 9.312, 20.507], [6.319, 7.519, 21.133], [2.195, 2.283, 22.921], [0.141, 2.168, 20.433], [1.08, 7.536, 23.197], [8.916, 9.289, 24.299], [10.245, 7.337, 17.634], [7.439, 5.79, 22.92], [5.157, 5.819, 19.375], [6.658, 4.056, 21.152], [7.77, 7.539, 24.733], [6.325, 4.04, 23.217], [10.165, 9.289, 22.711], [7.322, 4.793, 18.473], [3.746, 0.108, 20.694], [3.059, 0.962, 17.441], [3.568, 4.026, 21.181], [9.042, 0.7, 20.233], [0.965, 0.33, 21.115], [2.453, 6.532, 15.167], [2.139, 10.335, 14.499], [3.763, 9.265, 17.489], [6.346, 8.489, 13.045], [9.972, 9.003, 18.782], [4.717, 9.95, 13.305], [9.855, 3.936, 12.82], [1.29, 2.503, 16.11], [7.151, 4.313, 12.985], [0.227, 2.414, 18.378], [3.281, 7.967, 14.306], [6.293, 1.629, 14.03], [5.271, 4.697, 17.454], [3.544, 5.348, 15.783], [9.014, 3.705, 17.802], [0.736, 7.829, 21.056], [2.209, 9.268, 18.485], [9.901, 0.086, 16.487], [5.721, 0.964, 11.807], [2.138, 2.393, 17.8], [6.842, 1.792, 15.676], [2.032, 6.039, 19.777], [3.845, 7.596, 17.185]]}, "structure_after_r2SCAN": {"cell_angstrom": [10.5, 10.5, 30.0], "elements": "O Si Si Si O O O Si O O O O O O O Si O O Si Si O O Si O O Si O O Si O Si O Si O Si O O O Si O O O O O Si Si O O O Si O O O O Si O O Si O O O O O Si O Si O Si Si Si O O O O Hf O O O Hf Hf O Hf O Hf Hf O O Hf O O O O Hf O O O O Hf Hf O O O Hf O O Hf O O O O Hf O Hf Hf O O Hf Hf Hf O O O O O O O O O Hf O O Hf Hf Hf Hf O O O O Hf O O O O O O O Mo O Mo Yb O O O O O O O O Yb O Yb O O O Yb Mo Mo O O", "tags": "00010101100101010011101101110001011110000001000010010101011110101100010112121211111222221212111212222222112122211212121121221211112122121122211111111111111111111111111111", "positions_angstrom": [[7.743, 0.365, 5.594], [9.655, 6.299, 8.213], [7.18, 1.645, 6.47], [8.284, 6.439, 10.972], [1.966, 5.513, 5.796], [2.841, 3.859, 9.796], [10.245, 7.582, 7.428], [2.901, 9.722, 10.279], [1.626, 0.007, 10.947], [6.762, 8.245, 5.4], [7.498, 1.3, 8.047], [9.637, 10.28, 10.352], [8.402, 5.485, 7.563], [7.674, 10.203, 12.467], [0.429, 5.288, 8.135], [0.628, 2.727, 12.415], [3.124, 0.401, 6.821], [3.268, 7.054, 7.559], [8.092, 6.511, 15.62], [3.189, 4.232, 11.341], [6.86, 5.926, 16.41], [9.973, 4.476, 5.843], [4.023, 6.979, 11.135], [4.187, 0.144, 10.591], [5.882, 6.712, 7.387], [8.819, 4.778, 13.318], [7.97, 8.057, 11.259], [7.058, 10.148, 10.159], [1.796, 0.036, 7.691], [5.55, 1.588, 6.27], [4.544, 6.226, 8.145], [7.675, 7.648, 14.592], [3.195, 3.532, 8.237], [9.27, 6.601, 9.722], [6.451, 4.055, 11.615], [9.057, 6.046, 12.321], [7.64, -0.116, 16.665], [1.057, 1.199, 8.585], [6.973, 10.341, 8.596], [4.412, 6.795, 5.261], [4.245, 4.676, 7.763], [9.366, 8.758, 5.409], [4.045, 2.17, 8.346], [2.97, 5.814, 11.575], [7.913, 9.271, 5.989], [8.308, 4.665, 6.165], [7.144, 5.593, 5.362], [2.264, 9.379, 8.736], [6.713, 2.573, 11.075], [2.872, 6.86, 5.981], [5.365, 10.351, 8.238], [4.662, 6.531, 9.701], [7.734, 9.245, 7.638], [3.091, 8.285, 10.973], [6.051, 6.814, 5.776], [0.605, 1.553, 13.528], [7.751, 3.126, 6.139], [8.335, 9.679, 11.1], [9.213, 7.138, 16.678], [4.662, 9.744, 15.903], [8.917, 5.285, 14.859], [1.903, 3.441, 7.225], [7.084, 5.35, 10.746], [0.908, 4.65, 6.702], [2.133, 3.362, 12.241], [3.844, 9.495, 14.479], [0.64, 10.018, 6.72], [0.274, 8.526, 6.228], [4.538, 0.976, 7.388], [0.481, 0.808, 10.146], [1.712, 7.989, 5.591], [0.143, 2.164, 10.952], [2.115, 5.522, 14.216], [2.785, 5.494, 23.009], [0.911, 0.798, 15.292], [10.758, 1.999, 22.802], [5.249, 7.196, 12.132], [2.786, 8.995, 23.012], [4.585, 1.91, 20.862], [4.274, 5.623, 20.862], [8.074, 8.998, 19.65], [7.629, 5.481, 20.305], [3.728, 3.59, 17.928], [4.252, 8.993, 24.409], [6.916, 0.25, 23.307], [8.031, 2.002, 23.01], [5.504, 5.5, 22.825], [6.916, 7.248, 23.307], [4.785, 4.029, 11.767], [5.547, 0.247, 24.782], [1.843, 6.947, 16.53], [8.362, 3.75, 24.826], [6.087, 9.022, 20.65], [4.305, 7.739, 20.836], [6.436, 2.71, 16.671], [8.029, 9.0, 23.012], [5.703, 9.311, 18.653], [4.252, 1.993, 24.409], [9.509, 1.999, 24.39], [10.801, 7.249, 24.756], [8.36, 0.251, 24.825], [10.757, 5.498, 22.802], [4.251, 5.494, 24.407], [5.504, 8.999, 22.826], [9.242, 2.284, 15.914], [9.778, 8.691, 20.763], [3.104, 7.243, 24.825], [8.418, 1.62, 18.398], [3.104, 3.744, 24.825], [5.547, 7.245, 24.782], [1.672, 0.244, 23.29], [2.779, 1.88, 19.853], [0.776, 5.492, 20.544], [1.672, 3.744, 23.287], [10.738, 5.347, 18.544], [3.103, 0.243, 24.83], [9.047, -0.271, 18.151], [9.509, 5.498, 24.389], [7.871, 1.96, 20.336], [1.367, 3.722, 21.248], [10.802, 3.745, 24.758], [9.584, 3.145, 20.186], [10.799, 0.248, 24.758], [5.547, 3.747, 24.783], [9.416, 6.632, 20.553], [5.505, 2.0, 22.826], [6.932, 0.302, 21.263], [6.007, 2.172, 19.612], [2.804, 9.03, 20.623], [6.886, 7.244, 21.249], [2.786, 1.992, 23.011], [0.725, 1.897, 20.524], [1.671, 7.245, 23.287], [9.508, 8.998, 24.39], [10.795, 7.121, 17.695], [8.031, 5.499, 23.01], [5.711, 5.545, 19.533], [7.259, 3.777, 21.263], [8.362, 7.248, 24.824], [6.916, 3.749, 23.308], [10.757, 8.998, 22.802], [7.912, 4.586, 18.59], [4.326, -0.177, 20.822], [3.796, 0.771, 17.681], [4.138, 3.742, 21.328], [9.629, 0.413, 20.311], [1.55, 0.049, 21.218], [3.091, 6.327, 15.316], [2.382, 10.122, 14.702], [4.319, 9.105, 17.59], [6.52, 8.433, 13.158], [10.547, 8.694, 18.935], [4.889, 9.974, 13.358], [10.013, 3.77, 12.951], [1.928, 2.162, 16.242], [7.296, 4.237, 13.032], [0.841, 2.238, 18.504], [3.771, 7.842, 14.431], [6.948, 1.403, 14.321], [5.834, 4.601, 17.54], [4.24, 5.144, 15.855], [9.578, 3.436, 17.934], [1.324, 7.531, 21.17], [2.786, 9.044, 18.615], [10.432, -0.21, 16.71], [5.783, 0.837, 11.743], [2.758, 2.156, 17.931], [7.554, 1.569, 15.914], [2.597, 5.736, 19.883], [4.368, 7.446, 17.194]]}, "run_times": ["melt and quench of 2 cells with the learned potential PET-MAD, 64 runs (170 atoms): 2,215 to 4,688 s each on 4 vCPUs (AMD EPYC, Intel Xeon).", "r²SCAN relaxation in VASP, 128 runs (170 atoms): 1,305 to 7,396 s each on 16 vCPUs (AMD EPYC, Intel Xeon).", "HSE06 single point in VASP, 4 runs (170 atoms): 1,923 to 3,424 s each on 16 vCPUs (AMD EPYC, Intel Xeon)."]}